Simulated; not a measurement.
{"formula": "NaEuAsS4", "space_group": "Ama2", "property": "band gap", "method": {"name": "HSE06, without phonons or spin–orbit coupling", "program": "our DFT code", "known_error": "In our tests on three rock-salt chalcogenides of divalent europium, HSE06's gap was 1 to 1.5 eV narrower than the measured one, and we have no test on its other compounds."}, "notes": ["Whether the gap is direct is judged in the zone of the magnetic cell, which is twice as large as the crystal's primitive cell and folds its bands.", "With divalent europium this gap depends on the code: VASP's is usually about 0.3 eV narrower than our DFT code's.", "HSE06 with spin–orbit coupling isn't set up here for magnets.", "The remaining notes are on the crystal's structure and ground state.", "r²SCAN can make the volume of a compound of divalent Eu 5% too small.", "r²SCAN puts europium's filled 4f states too high, so the real gap may be much wider than r²SCAN's.", "r²SCAN can choose the wrong magnetic order, or give one to a crystal that really has none."], "structure": {"cell": {"a": 9.979, "b": 9.964, "c": 6.784}, "sites": [["Na", "4b", 0.25, 0.1871, 0], ["Eu", "4a", 0, 0, 0.449], ["As", "4b", 0.25, 0.2836, 0.4741], ["S", "4b", 0.25, 0.0892, 0.6277], ["S", "4b", 0.25, 0.4353, 0.7102], ["S", "8c", 0.0688, 0.2847, 0.2927]], "relaxed_in": "r²SCAN", "starting_structure": "a measured one from the Crystallography Open Database"}, "values": {"band_gap_eV": 1.38, "gap_type": "direct", "least_direct_gap_eV": 1.38, "band_gap_with_spin_orbit_eV": null}, "ground_state": {"method": "r²SCAN", "program": "our DFT code", "energy_above_hull_meV_per_atom": 14, "band_gap_eV": 0.2, "magnetic_order": "antiferromagnetic"}, "run_times": {"this_property": ["Our DFT code, HSE06 single point with band energies (28 atoms, 3×3×3 k-mesh, bands at 7 k-points, spin-polarised): 92 s on 32 vCPUs (AMD EPYC)."]}}